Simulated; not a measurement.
{"formula": "Ba4As2O", "space_group": "P2_1/m", "property": "relaxed structure and formation energy", "method": {"name": "r²SCAN+rVV10", "program": "dft"}, "notes": ["A learned potential took the relaxation's first steps, and DFT finished it. No distortion of lower symmetry was looked for, except any that an order of spins or orbitals brings, so the crystal may be unstable against one.", "The hull is built from a list of measured and predicted phases of these elements, in the same method. Most of those were relaxed by a learned potential and then loosely by DFT, which in a few left the potential's cell as it was.", "A label such as Ba1 counts that element's sites, in the structure's order.", "The formation energy is relative to bcc Ba, grey As and O₂ molecules."], "caution": "Some of these results are doubtful; see the notes after them.", "structure": {"cell": {"a": 7.337, "b": 7.244, "c": 9.531, "beta": 109.33}, "sites": [["Ba", "2e", 0.0663, 0.25, 0.3636], ["Ba", "2e", 0.0843, 0.25, 0.9248], ["Ba", "4f", 0.4991, 0.0017, 0.2566], ["As", "2e", 0.7176, 0.25, 0.051], ["As", "2e", 0.7704, 0.25, 0.5706], ["O", "2e", 0.2692, 0.25, 0.1978]], "relaxed_in": "r²SCAN+rVV10", "before_relaxation": {"source": "a calculated one from the Alexandria database", "space_group": "P2_1/m", "cell": {"a": 7.571, "b": 7.461, "c": 9.52, "beta": 108.56}, "sites": [["Ba", "2e", 0.0555, 0.25, 0.3624], ["Ba", "2e", 0.0716, 0.25, 0.9201], ["Ba", "4f", 0.4885, 0.0053, 0.2535], ["As", "2e", 0.7176, 0.25, 0.0515], ["As", "2e", 0.7612, 0.25, 0.567], ["O", "2e", 0.2594, 0.25, 0.1941]]}}, "values": {"formation_energy_eV_per_atom": -1.738, "energy_above_hull_meV_per_atom": 69, "cohesive_energy_eV_per_atom": 4.29, "band_gap_eV": 0.91, "gap_is_direct": false, "least_direct_gap_eV": 1.0, "density_g_per_cm3": 4.97, "volume_Å3_per_atom": 34.14, "magnetic_order": "none", "dimensions_of_bonding": 3, "is_polar": false, "nearest_neighbours_Å": {"Ba–O": 2.4, "Ba–As": 3.22}, "neighbours": {"Ba1": "1 O at 2.50 Å and 4 As (1 at 3.22, 1 at 3.38 and 2 at 3.80 Å)", "Ba2": "1 O at 2.50 Å and 4 As (1 at 3.29, 1 at 3.40 and 2 at 3.88 Å) [1 more As at 4.40 Å]", "Ba3": "1 O at 2.40 Å and 4 As at 3.37 to 3.49 Å [BaOAs₄ square pyramid]", "As1": "8 Ba (6 at 3.22 to 3.42 and 2 at 3.88 Å)", "As2": "8 Ba at 3.38 to 3.80 Å", "O": "4 Ba (2 at 2.40 and 2 at 2.50 Å)"}, "shortest_distances_of_other_pairs_Å": {"Ba–Ba": 3.6}, "lowest_mixture_of_other_formulas": [{"formula": "Ba5As2O2", "space_group": "Ima2", "share_of_atoms": 0.643, "formation_energy_eV_per_atom": -2.013, "structure_is_from": "OQMD"}, {"formula": "Ba3As2", "space_group": "I-42d", "share_of_atoms": 0.357, "formation_energy_eV_per_atom": -1.353, "structure_is_by_analogy": true}], "energy_above_that_mixture_meV_per_atom": 40}, "notes_on_the_results": {"notes": ["Through their 4 As and 1 O, Ba1 and Ba2 each share edges with 9 Ba, and corners with 13 Ba (Ba–As–Ba 73 to 149°). Through its 4 As and 1 O, Ba3 shares a face with 1 Ba, edges with 7 Ba, and corners with 14 Ba (Ba–As–Ba 73 to 149°).", "The crystal lies 69 meV per atom above another structure of this formula, one built by analogy with a form of Ba₄Bi₂O, in space group I4mm. That structure has a formation energy of −1.807 eV per atom and 32.5 Å³ per atom, and is listed with 7 atoms in its primitive cell. On its own mesh of k-points, that structure's gap is 0.9 eV in r²SCAN+rVV10 (a full calculation, which looks between those k-points, may find it up to 1 eV narrower, or closed).", "Another structure of this formula, one from the Materials Project in space group I4/mmm, lies 66 meV per atom below the crystal.", "No moments survive from a start with parallel spins.", "The band gap is indirect, from a point near k = (0.33, 0, 0.01) to Γ. The least direct gap lies at Γ. Here k is in the reciprocal axes of the conventional cell.", "At its size, the gap in r²SCAN+rVV10 is typically 20 to 40% too narrow, by our tests, and can be under half the real one."], "on_the_method": {"known_error": "On compounds with a large volume per atom in our tests, it missed measured formation enthalpies by 0.06 eV per atom and volumes by 1.7% on average. Its competing phases and elements may have used any of our builds. Put on one zero, their energies agreed within 0.13 meV per atom in nine of ten, but about one magnetic run in fifty ended in another state."}}, "run_times": {"relaxation_and_ground_state": ["The learned potential PET-MAD, first guess at the structure, which DFT may not use (14 atoms): 9 s on 4 vCPUs (Intel Xeon).", "r²SCAN+rVV10 single point (14 atoms, 24 k-points, spin-polarised): 42 s on 4 vCPUs (Intel Xeon).", "r²SCAN+rVV10 single point (14 atoms, 80 k-points): 5 s on 16 vCPUs (AMD EPYC).", "r²SCAN+rVV10 relaxation (14 atoms, 36 k-points, 7 steps): 34 s on 16 vCPUs (Intel Xeon).", "r²SCAN+rVV10 single point with band energies, 2 runs (14 atoms, 60 k-points): 10 s (bands at 114 k-points) and 24 s (bands at 15 k-points) on 16 vCPUs.", "Together these used 23 vCPU-minutes."]}}